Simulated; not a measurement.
{"what": "Decomposition of HfCl4 in the gas", "formula": "HfCl4", "about": "The first step by which one uncharged molecule falls into two, in the gas, which competes with atomic layer deposition. Routes of several steps, chains of radicals, reactions between molecules and those on surfaces weren't searched, and any of them can be far faster. The molecule is a precursor, a co-reactant or a possible by-product of a cycle that deposits a conductor, and may never have been made. Formulas show which atoms are joined, and no multiple bonds.", "method": {"program": "The DFT code, in Gaussian basis sets, with all electrons and scalar relativity (X2C), but for the values that are marked as in plane waves.", "search": "The learned potential OrbMol-v2 searched each species' shapes, conformers and spins. It also ranked the breaking of every bond outside a ring, and the usual eliminations, in which an atom or group moves through a ring of up to six to another that then leaves. It sought the saddles of up to six with low products. DFT followed the loss of each ligand from a metal, and what the potential found likeliest of the rest. Retro-ene steps, those that break two bonds of a ring, and most within one alkyl group weren't searched.", "structures": "The lowest few forms of each low spin, and the saddles, were relaxed in PBE0-D3(BJ), which also gave the harmonic vibrations. That used x2c-TZVPPall on C and H, and the energies' basis on other atoms.", "energies": "Single points on those structures, each with a search for lower electronic states, in x2c-TZVPPall (quadruple zeta from K on) with added diffuse functions, and with no counterpoise correction. Open shells are unrestricted, and so is a singlet where that lowers it. Each species has the spin that is lowest in ωB97M-V, which is the main method, and a saddle has the molecule's. ωB97M(2) is a double hybrid, which can fail badly for a partly filled d shell.", "CCSD(T)": "On restricted Hartree–Fock orbitals, in x2c-TZVPPall, plus MP2's change on going to x2c-QZVPPall with added diffuse functions. Hf to Hg instead have cc-pwCVTZ-PP and cc-pwCVQZ-PP, with core potentials. The valence is correlated, with any shells just under it. It isn't extrapolated to a complete basis.", "plane_waves": "Four functionals that are used on metals' surfaces are shown for comparison, and enter no rate. They are PAW single points on the same structures and spins, with 10 Å or more between periodic images, and cutoffs centred on 510 or 570 eV. RPBE has no dispersion, and optB88-vdW is close kin to rev-vdW-DF2, so their agreement shows little.", "thermal_terms": "An ideal gas of rigid rotors with unscaled harmonic vibrations, in one conformer. The entropy of modes under about 100 cm⁻¹ is damped by Grimme's formula. All the methods share these terms, and the spin–orbit shift.", "charges_and_bond_orders": "Intrinsic charges come from the DFT code's own form of intrinsic atomic orbitals, and bond orders are Wiberg–Mayer indices in similar orbitals.", "rates": "A channel with a saddle has transition-state theory's rate, with no tunnelling. One without is a rough ceiling, as no path was calculated: the equilibrium constant, times the rate at which its products would rejoin at every collision of hard spheres 5 Å across. That ceiling and kT/h cap every channel. A barrier to rejoining, a change of spin or the need to line up can make the real rate lower by powers of ten. Each is then slowed to 100 Pa of N2 by Lindemann and Hinshelwood's formula, with strong collisions and harmonic states. They're forward rates alone, and an error of 10 kJ/mol changes one 8-fold at 300 °C. The shared entropies' error can be tenfold too, and isn't in the spread."}, "check_against_measurements": "On 30 measured transition metals' bond enthalpies (nearly all to F, Cl or methyl, and none of them to Zr or Hf), ωB97M-V is off by a mean of 18 kJ/mol (4.8%), and passes the marks that were set beforehand. On 19 measured enthalpies of splitting dimers (halides of Li, Na, K, Al, Ga, In, Sn and Fe, and Al2Me6), ωB97M-V is off by a mean of 5 kJ/mol (3.1%), and passes the marks that were set beforehand. Its cases on iron's chlorides hadn't all given a value. Those had too few cases like this molecule's fastest channel to check it. Against 5 measured rates of silanes' and aluminium alkyls' eliminations at high pressure, the rates were off by a mean factor of 18.1 in ωB97M-V, 19.8 in PBE0-D3(BJ) and 86.0 in r²SCAN-D4. As free-energy barriers, in ωB97M-V, 8 differences between them of over 0.2 eV (0.68 on average) were 29% off, and 100% had the right sign. So ωB97M-V missed our pass mark (tenfold, with differences under 50% off and 85% right in sign). No transition metal's rate was checked, nor the slowing at low pressure.", "searched": {"starts_of_the_molecule": 20, "channels_ranked_by_the_learned_potential": 2, "saddles_sought": 0, "saddles_that_it_found": 0}, "channels": [{"reaction": "HfCl4 → HfCl3 + Cl", "how": "a ligand leaves the metal", "products_less_the_molecule": {"enthalpy_at_298_K_kJ_per_mol": {"ωB97M-V": 503.4, "PBE0-D3(BJ)": 499.5, "r²SCAN-D4": 505.4, "ωB97M(2)": 502.4, "CCSD(T)": 501.2}, "agreement": "They agree on its sign, and span 6 kJ/mol, or 1% of ωB97M-V's.", "the_same_in_plane_waves": {"rev-vdW-DF2": 502.8, "r²SCAN+rVV10": 506.1, "optB88-vdW": 499.8, "RPBE": 473.9}, "spin–orbit_shift_within_those_kJ_per_mol (self-consistent two-component PBE0's)": -4.3, "PBE0-D3(BJ)_entropy_at_298_K_and_1_bar_J_per_mol_K": 144}, "ceiling_on_the_forward_rate_at_300_°C": {"log10_per_s_in_100_Pa_of_N2": {"ωB97M-V": -28.7, "PBE0-D3(BJ)": -28.4, "r²SCAN-D4": -28.9, "ωB97M(2)": -28.6, "CCSD(T)": -28.5}, "in_ωB97M-V": {"at_high_pressure": {"log10_per_s": -28.6, "Arrhenius_energy_kJ_per_mol": 501, "log10_of_the_prefactor_per_s": 17.1}, "log10_of_the_share_of_10_Pa_of_this_reactant_that_this_step_alone_would_split_at_equilibrium": -17.2}}}], "oligomers": {"Hf2Cl8 → 2 HfCl4": {"enthalpy_at_298_K_kJ_per_mol": {"ωB97M-V": 37.5, "PBE0-D3(BJ)": 33.8, "r²SCAN-D4": 29.0, "ωB97M(2)": 41.8}, "agreement": "They agree on its sign, and span 13 kJ/mol, or 34% of ωB97M-V's.", "the_same_in_plane_waves": {"rev-vdW-DF2": 20.8, "r²SCAN+rVV10": 33.9, "optB88-vdW": 26.6, "RPBE": -27.2}, "spin–orbit_shift_within_those_kJ_per_mol (self-consistent two-component PBE0's)": -0.5, "PBE0-D3(BJ)_entropy_at_298_K_and_1_bar_J_per_mol_K": 153}, "log10_of_the_share_of_formula_units_that_are_single_in_10_Pa": {"100 °C": {"ωB97M-V": 0.0, "PBE0-D3(BJ)": 0.0, "r²SCAN-D4": 0.0, "ωB97M(2)": 0.0}, "200 °C": {"ωB97M-V": 0.0, "PBE0-D3(BJ)": 0.0, "r²SCAN-D4": 0.0, "ωB97M(2)": 0.0}, "300 °C": {"ωB97M-V": 0.0, "PBE0-D3(BJ)": 0.0, "r²SCAN-D4": 0.0, "ωB97M(2)": 0.0}, "400 °C": {"ωB97M-V": 0.0, "PBE0-D3(BJ)": 0.0, "r²SCAN-D4": 0.0, "ωB97M(2)": 0.0}}}, "these_channels_together": {"conditions": "10 Pa of the vapour in 100 Pa of N2. In ωB97M-V at 300 °C the fastest is HfCl4 → HfCl3 + Cl, which has only a ceiling. Each channel is weighted by the share of the formula units that are in its reactant.", "fastest_of_them_at_300_°C": "the same in every method", "log10_of_the_ceiling_on_the_forward_rate_per_s": {"100 °C": {"ωB97M-V": -53.1, "PBE0-D3(BJ)": -52.5, "r²SCAN-D4": -53.3, "ωB97M(2)": -52.9, "CCSD(T)": -52.8}, "200 °C": {"ωB97M-V": -38.3, "PBE0-D3(BJ)": -37.8, "r²SCAN-D4": -38.5, "ωB97M(2)": -38.2, "CCSD(T)": -38.0}, "300 °C": {"ωB97M-V": -28.7, "PBE0-D3(BJ)": -28.4, "r²SCAN-D4": -28.9, "ωB97M(2)": -28.6, "CCSD(T)": -28.5}, "400 °C": {"ωB97M-V": -22.1, "PBE0-D3(BJ)": -21.8, "r²SCAN-D4": -22.3, "ωB97M(2)": -22.1, "CCSD(T)": -22.0}}, "spread_across_methods_in_powers_of_ten": {"100 °C": 0.8, "200 °C": 0.6, "300 °C": 0.5, "400 °C": 0.4}, "°C_at_which_the_ceiling_on_the_forward_rate_reaches_0.01_per_s": {"ωB97M-V": "over 800", "PBE0-D3(BJ)": "over 800", "r²SCAN-D4": "over 800", "ωB97M(2)": "over 800", "CCSD(T)": "over 800"}, "°C_at_which_HfCl4 → HfCl3 + Cl_alone_would_split_1%_of_10_Pa_of_its_reactant_at_equilibrium": {"ωB97M-V": "over 800", "PBE0-D3(BJ)": "over 800", "r²SCAN-D4": "over 800", "ωB97M(2)": "over 800", "CCSD(T)": "over 800"}}, "species": [{"species": "HfCl4", "spin_in_ωB97M-V": "singlet", "in_PBE0-D3(BJ)": {"ligands": [{"ligand": "Cl", "count": 4, "distances_Å": {"Hf–Cl": [2.302]}, "summed_bond_order": 1.08, "intrinsic_charge_e": -0.31}], "centre's_charge_e": {"intrinsic": 1.23, "Bader": 2.42}, "dipole_moment_D": 0.0, "highest_filled_level_eV": -9.7, "orbital_gap_eV": 7.6, "zero_point_energy_kJ_per_mol": 12.5, "entropy_at_298_K_J_per_mol_K": 368, "atoms_Å": "Hf 0.000 0.000 0.000; Cl 0.811 -1.807 -1.174; Cl -2.194 0.375 -0.590; Cl 0.126 -0.435 2.257; Cl 1.257 1.865 -0.493"}}, {"species": "Hf2Cl8", "spin_in_ωB97M-V": "singlet", "in_PBE0-D3(BJ)": {"ligands": [{"ligand": "Cl", "count": 6, "distances_Å": {"Hf–Cl": [2.303]}, "summed_bond_order": 1.09, "intrinsic_charge_e": -0.29}, {"ligand": "Cl, bridging", "count": 2, "distances_Å": {"Hf–Cl": [2.463, 2.67]}, "summed_bond_order": 1.04, "intrinsic_charge_e": -0.31}], "distances_from_the_first_centre_to_the_others_Å": [4.024], "first_centre's_charge_e": {"intrinsic": 1.19, "Bader": 2.45}, "atoms_Å": "Hf 0.000 0.000 0.000; Cl -0.345 1.963 -1.155; Cl 2.024 -1.359 -0.352; Cl -1.203 -1.473 -1.311; Cl -1.203 -0.112 1.961; Hf 3.891 -0.036 1.024; Cl 4.258 -2.000 2.171; Cl 1.863 1.313 1.390; Cl 5.096 1.440 2.330; Cl 5.077 0.089 -0.947"}}, {"species": "HfCl3", "spin_in_ωB97M-V": "doublet", "spins_relaxed_in_DFT": ["doublet"], "in_PBE0-D3(BJ)": {"ligands": [{"ligand": "Cl", "count": 3, "distances_Å": {"Hf–Cl": [2.307]}, "summed_bond_order": 1.06, "intrinsic_charge_e": -0.33}], "centre's_charge_e": {"intrinsic": 1.0, "Bader": 1.93}, "atoms_Å": "Hf 0.000 0.000 0.000; Cl 0.729 1.088 1.899; Cl -2.137 0.363 -0.790; Cl 1.407 -1.452 -1.110"}}, {"species": "Cl", "spin_in_ωB97M-V": "doublet"}], "relaxed_again_in_plane_waves": {"method": "From the same search, relaxed in rev-vdW-DF2 with the spin held, and with vibrations by finite differences. Its entropy is harmonic, at 1 bar, with softer modes raised to 50 cm⁻¹.", "species": [{"species": "HfCl4", "in_rev-vdW-DF2": {"spin": "singlet", "entropy_at_298_K_J_per_mol_K": 376, "wavenumbers_cm⁻¹_(imaginary_as_negative)": "100 100 100 101 101 371 385 385 385"}}, {"species": "Hf2Cl8", "in_rev-vdW-DF2": {"spin": "singlet", "entropy_at_298_K_J_per_mol_K": 609, "wavenumbers_cm⁻¹_(imaginary_as_negative)": "9 22 42 47 72 76 82 95 108 116 122 123 127 128 197 218 294 296 365 371 373 379 381 384"}}]}, "run_times": ["search over shapes, conformers and spins, with the learned potential OrbMol-v2, 3 runs (4 to 10 atoms): 22 to 86 s each on 4 vCPUs (AMD EPYC, Intel Xeon).", "rev-vdW-DF2 relaxations and vibrations in plane waves, in the DFT code (5 atoms): 1,379 s on 8 vCPUs (Intel Xeon).", "single points in four functionals in plane waves, in the DFT code, 4 runs (1 to 5 atoms): 68 to 383 s each on 8 vCPUs (AMD EPYC, Intel Xeon).", "rev-vdW-DF2 relaxations and vibrations in plane waves, in the DFT code (10 atoms): 2,668 s on 16 vCPUs (Intel Xeon).", "single points in four functionals in plane waves, in the DFT code, 2 runs (10 atoms): 73 to 241 s each on 16 vCPUs (AMD EPYC, Intel Xeon).", "PBE0-D3(BJ) relaxations and vibrations, in the DFT code, 3 runs (1 to 5 atoms): 5 to 1,237 s each on 4 vCPUs (AMD EPYC, Intel Xeon).", "single points in four functionals, with PBE0's charges and bond orders, in the DFT code, 3 runs (1 to 5 atoms): 4 to 78 s each on 4 vCPUs (AMD EPYC).", "survey of the ways to fall apart, with the learned potential OrbMol-v2 (5 atoms): 38 s on 4 vCPUs (Intel Xeon).", "PBE0 single points without and with spin–orbit coupling, in the DFT code, 3 runs (2 to 5 atoms): 3 to 31 s each on 4 vCPUs (AMD EPYC).", "CCSD(T) in a triple-zeta basis, and MP2 in a quadruple-zeta one, in the DFT code (5 atoms): 53 s on 16 vCPUs (Intel Xeon).", "PBE0-D3(BJ) relaxations and vibrations, in the DFT code (10 atoms): 938 s on 16 vCPUs (Intel Xeon).", "single points in four functionals, with PBE0's charges and bond orders, in the DFT code (10 atoms): 121 s on 16 vCPUs (AMD EPYC).", "PBE0 single points without and with spin–orbit coupling, in the DFT code (10 atoms): 35 s on 8 vCPUs (AMD EPYC).", "CCSD(T), not tried on CPUs once it had given no value on a GPU: 1 s on 4 vCPUs (AMD EPYC).", "CCSD(T) in a triple-zeta basis, and MP2 in a quadruple-zeta one, in the DFT code (4 atoms): 164 s on 8 vCPUs (AMD EPYC).", "CCSD(T) in a triple-zeta basis, and MP2 in a quadruple-zeta one, in the DFT code (1 atoms): 3 s on 4 vCPUs (AMD EPYC)."]}